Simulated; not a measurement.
{"material": "Pnma GeSe(100) on P3₁21 GeO₂(10-11)", "family": "junctions of semiconductors and insulators", "design": {"substrate": "GeO2 P3_121", "film": "GeSe", "fit": 1}, "method": "One abrupt interface between two stoichiometric slabs in vacuum, at 0 K, with the film strained to the substrate. Indices are on the axes of each space group's standard setting. Each crystal was relaxed beforehand in r²SCAN+rVV10 in VASP. The learned potential PET-MAD ranked its faces and endings, and with D3 chose the arrangement, and but for magnetic metals and some other magnets set the film's thinning and inner displacements and each slab's far face, which DFT holds as they are. r²SCAN+rVV10 in our DFT code (PAW, 480 eV, dipole correction) relaxed up to 6 Å on each side of the interface, and the same atoms of each slab alone, for up to three pairs of endings. The values are those of the pair with the highest work of separation less the cost of its two cuts, which is the potential's less what the bare slabs gain in DFT. That pair's bare substrate is then looked up in a table, made once beforehand, of the slabs that this library's calculations relaxed for the same cut of that face. The lowest in the same cell and on the same k-mesh is taken, unless one on another mesh, or in a smaller cell that tiles this one, is clearly lower. Any with more paired anions is passed over. The table's slab is run as it stands, in this cell and on this k-mesh, and here it's 0.22 J/m² lower than the search's own. So the work of separation, the substrate's bare levels and the dipole are that slab's. The bare film is the search's own, and may not be its lowest. The film is then joined to that slab again, as it is wherever under 0.5 J/m² of work is left. On that build the new cell ends 0.22 J/m² above the first, so the first is reported, with none of its values from that build. The field that carries the joined cell's band edges to the interface is still fitted with the search's own slab. Band edges are those of the unstrained bulk crystals in HSE06, plus any spin–orbit shift, lined up by the atoms' potentials in each slab's middle, and followed to the interface along any field there. The spin–orbit shifts of GeO₂ and GeSe are from r²SCAN in VASP.", "check_against_measurements": {"summary": "The valence offsets were compared with published measurements on 103 pairs, whatever face was measured, and the conduction offsets on 40, many of them derived from measured gaps. They were 0.91 and 0.93 eV off (root mean square). Half of the valence offsets were within 0.38 eV, but 19 missed by over 1 eV, and the worst by 3.9 eV. Sorted afterwards, those with a face that is said to be made neutral by a partly filled plane, or with a warning of a field, did no better than predicting no change, and those with a gap of over 6 eV were about 1.2 eV off. The work and the dipole are unchecked. About a fifth of the library was added after this comparison: most of its magnets, ordered alloys and semimetals, every crystal of over 24 atoms, and those with Pr, Nd or a noble gas.", "properties": {"valence offset": {"bar": "missed, with a mean error in a change of 0.92 eV, against a bar of 0.35 and 1.76 for predicting no change", "least_change_taken_as_resolved": "0.95 eV"}, "conduction offset": {"bar": "missed, with a mean error in a change of 0.70 eV, against a bar of 0.35 and 1.42 for predicting no change", "least_change_taken_as_resolved": "0.95 eV"}}}, "warnings": ["Nothing tests how far the two crystals would react in time, or whether this interface could be grown. Other faces, endings or oxygen contents can give very different values."], "caution": "Some of these results are doubtful; see the notes after them.", "substrate": {"formula": "GeO2", "space_group": "P3_121", "lattice_lengths_A": [4.927, 4.927, 5.651], "face": "(10-11)", "cells_in_the_ending": 1, "outer_planes_before_relaxing": "O, GeO at 0.9 Å, GeO₂ at 1.3 Å, GeO at 1.8 Å", "on_the_relaxed_bare_face": "each element's outermost atom lies at a depth of 0.0 Å for O and 1.1 Å for Ge", "hse06_gap_eV": 5.43, "r2scan_rvv10_gap_without_spin_orbit_coupling_eV": 4.14, "spin_orbit_coupling_included": true, "bare_ionisation_energy_eV": 9.52, "bare_electron_affinity_eV": 4.09}, "film": {"formula": "GeSe", "space_group": "Pnma", "lattice_lengths_A": [10.904, 3.785, 4.571], "face": "(100)", "cells_in_the_ending": 1, "outer_planes_before_relaxing": "GeSe, GeSe at 2.6 Å", "on_the_relaxed_bare_face": "each element's outermost atom lies at a depth of 0.0 Å for Ge and 0.2 Å for Se", "note": "The lattice lengths are the unstrained crystal's, and the bare levels the strained film's.", "hse06_gap_eV": 1.33, "r2scan_rvv10_gap_without_spin_orbit_coupling_eV": 1.04, "spin_orbit_coupling_included": true, "bare_ionisation_energy_eV": 4.98, "bare_electron_affinity_eV": 3.65}, "fit": "4 cells of GeSe(100) on 2 of GeO₂(10-11), with [010] along [2-1-1-3], in 69.8 Å² and 188 atoms; the film is strained by +3.6% and −2.7% in the plane and −0.2% along its normal", "values": {"valence_offset_eV": 3.4, "conduction_offset_eV": -0.7, "work_of_separation_J_per_m2": 0.47, "shortest_distance_across_A": 1.81, "interface_dipole_eV": -1.16, "alignment": "straddling (type I), with the lower conduction edge in GeSe and the higher valence edge in GeSe"}, "standard_errors": {"valence_offset_eV": 0.08, "conduction_offset_eV": 0.08, "interface_dipole_eV": 0.08}, "definitions": {"valence_offset_eV": "The film's valence edge less the substrate's.", "conduction_offset_eV": "The film's conduction edge less the substrate's.", "work_of_separation_J_per_m2": "The energy to part the interface into two relaxed slabs, with the film still strained.", "shortest_distance_across_A": "The shortest distance between an atom of the substrate and one of the film.", "interface_dipole_eV": "How far joining raises the film's levels against the substrate's, from where a common vacuum level puts them.", "standard_errors": "Rough allowances for tied endings, a field in a slab, charge in r²SCAN's bands or a semimetal's gap on the k-mesh. They aren't statistical, and leave out the method's own error."}, "search": ["the learned potential PET-MAD, with D3's dispersion, relaxed 32 placings, and has a work of separation of 0.59 J/m² for this one, against its own bare slabs", "GeO₂ ends, before relaxing and in one cell of its face, in O, GeO at 0.9 Å, GeO₂ at 1.3 Å, GeO at 1.8 Å", "GeSe ends, before relaxing and in one cell of its face, in GeSe, GeSe at 2.6 Å"], "other_endings": [], "bonding": "shortest distance across 1.81 Å (Ge–O, the film's atom first); contacts within 1.17 times their covalent radii and 0.7 Å of both atoms' shortest: Ge–O 2.9 per nm² at 1.81–1.84 Å, Se–Ge 1.4 per nm² at 2.39 Å, Ge–Ge 1.4 per nm² at 2.53 Å", "structure": {"cell_A": [[2.464, 7.081, 0.0], [-9.855, 0.0, 0.0], [0.0, 0.0, 60.48]], "symbols": "O O Ge O Ge O Ge O O O O Ge O Ge O Ge O O O O Ge O Ge O Ge O O O O Ge O Ge O Ge O O O O Ge O Ge O Ge O O O O Ge O Ge O Ge O O O O Ge O Ge O Ge O O O O Ge O Ge O Ge O O O O Ge O Ge O Ge O O O O Ge O Ge O Ge O O O O Ge O Ge O Ge O O O O Ge O Ge O Ge O O Ge Se Se Ge Ge Se Se Ge Ge Se Se Ge Ge Se Se Ge Ge Se Se Ge Ge Se Se Ge Ge Se Se Ge Ge Se Se Ge Ge Se Se Ge Ge Se Se Ge Ge Se Se Ge Ge Se Se Ge Ge Se Se Ge Ge Se Se Ge Ge Se Se Ge Ge Se Se Ge Ge Se Se Ge Ge Se Se Ge Ge Se Se Ge Ge Se Se Ge", "substrate_atoms": 108, "positions_from_the_learned_potential_A": [[-3.4, 1.93, 7.15], [-5.37, 4.03, 7.86], [1.49, 7.06, 9.25], [-2.61, 5.78, 8.44], [-4.32, 2.66, 8.3], [-5.11, 6.81, 8.99], [-5.93, 5.26, 8.89], [-0.54, 1.62, 9.3], [-3.53, 3.35, 9.78], [-5.96, 4.8, 10.6], [-3.12, 6.72, 11.2], [-3.77, 2.75, 11.38], [-2.92, 1.22, 11.68], [-2.12, 5.28, 11.84], [-5.35, 2.46, 12.06], [-1.31, 1.0, 12.26], [-3.2, 4.05, 12.41], [-6.1, 5.78, 13.2], [-1.17, 0.46, 13.91], [-3.2, 2.19, 14.69], [-6.29, 5.3, 14.87], [-5.49, 3.77, 15.16], [-2.2, 0.87, 15.25], [-3.02, 5.05, 15.35], [-3.83, 3.52, 15.64], [-5.66, 6.62, 15.81], [-1.17, 1.27, 16.6], [-3.63, 3.04, 17.31], [-5.66, 4.77, 18.1], [-1.36, 0.79, 18.27], [-3.02, 6.34, 18.56], [-4.66, 3.44, 18.66], [-3.02, 0.54, 18.76], [-6.29, 6.09, 19.04], [-0.74, 2.12, 19.22], [-3.63, 3.85, 20.01], [-6.1, 5.61, 20.72], [-0.71, 0.27, 21.56], [-3.81, 3.36, 21.68], [-3.0, 1.85, 22.02], [-2.23, 6.02, 22.03], [-5.46, 3.1, 22.19], [-1.33, 1.61, 22.48], [-3.18, 4.68, 22.63], [-6.06, 6.37, 23.43], [-1.13, 1.16, 24.17], [-3.23, 2.76, 25.1], [-6.27, 5.94, 25.1], [-5.43, 4.45, 25.53], [-2.16, 1.44, 25.53], [-2.93, 5.64, 25.67], [-3.79, 4.14, 25.98], [-3.09, 0.04, 26.01], [-1.23, 1.75, 27.0], [-8.33, 1.93, 7.15], [-0.45, 4.03, 7.86], [-3.44, 7.06, 9.25], [-7.54, 5.78, 8.44], [0.6, 2.66, 8.3], [-0.18, 6.81, 8.99], [-1.0, 5.26, 8.89], [-5.46, 1.62, 9.3], [-8.45, 3.35, 9.78], [-1.03, 4.8, 10.6], [1.8, 6.72, 11.2], [-8.7, 2.75, 11.38], [-7.85, 1.22, 11.68], [-7.05, 5.28, 11.84], [-0.42, 2.46, 12.06], [-6.24, 1.0, 12.26], [-8.13, 4.05, 12.41], [-1.17, 5.78, 13.2], [-6.1, 0.46, 13.91], [-8.13, 2.19, 14.69], [-1.36, 5.3, 14.87], [-0.56, 3.77, 15.16], [-7.13, 0.87, 15.25], [-7.95, 5.05, 15.35], [1.1, 3.52, 15.64], [-0.74, 6.62, 15.81], [-6.1, 1.27, 16.6], [-8.56, 3.04, 17.31], [-0.74, 4.77, 18.1], [-6.29, 0.79, 18.27], [1.91, 6.34, 18.56], [0.26, 3.44, 18.66], [-7.95, 0.54, 18.76], [-1.36, 6.09, 19.04], [-5.66, 2.12, 19.22], [1.3, 3.85, 20.01], [-1.17, 5.61, 20.72], [-5.71, 0.26, 21.51], [1.12, 3.37, 21.68], [-7.94, 1.85, 22.04], [-7.11, 6.01, 22.07], [-0.54, 3.12, 22.15], [-6.28, 1.59, 22.49], [-8.12, 4.69, 22.63], [-1.24, 6.51, 23.38], [-6.07, 1.1, 24.17], [-8.08, 2.84, 24.99], [-1.33, 5.89, 25.0], [-0.5, 4.36, 25.1], [-7.06, 1.54, 25.53], [1.94, 5.66, 25.61], [1.04, 4.13, 25.94], [-8.06, 0.18, 26.04], [-6.02, 1.99, 26.86], [-1.65, 7.02, 53.33], [-1.89, 1.13, 53.09], [-4.65, 0.23, 50.87], [-5.64, 2.59, 50.62], [-0.53, 6.52, 47.84], [-3.98, 1.8, 47.56], [-6.75, 0.91, 45.35], [-4.53, 2.1, 45.07], [-1.66, 6.94, 42.4], [-1.91, 1.05, 42.11], [-4.68, 0.16, 39.91], [-5.67, 2.51, 39.62], [-0.53, 6.52, 36.96], [-3.98, 1.8, 36.67], [-6.75, 0.91, 34.47], [-4.53, 2.1, 34.18], [-1.54, 7.05, 31.43], [-1.83, 1.18, 31.0], [-4.6, 0.19, 28.94], [-5.67, 2.44, 28.57], [-7.2, 5.25, 53.33], [-4.97, 6.44, 53.09], [-7.73, 5.54, 50.87], [-1.33, 0.82, 50.62], [-6.08, 4.75, 47.84], [-9.52, 0.03, 47.56], [0.03, 6.22, 45.35], [-0.22, 0.33, 45.07], [-7.21, 5.17, 42.4], [-4.99, 6.36, 42.11], [-7.76, 5.47, 39.91], [-1.35, 0.74, 39.62], [-6.08, 4.75, 36.96], [-9.52, 0.03, 36.67], [0.03, 6.22, 34.47], [-0.22, 0.33, 34.18], [-7.02, 4.87, 31.27], [-4.79, 6.12, 31.2], [-7.08, 4.64, 28.74], [-1.09, 0.46, 28.28], [-2.89, 3.48, 53.33], [-0.66, 4.67, 53.09], [-3.42, 3.77, 50.87], [-4.41, 6.14, 50.62], [-1.76, 2.98, 47.84], [-2.74, 5.34, 47.56], [-5.52, 4.45, 45.35], [-3.3, 5.64, 45.07], [-2.89, 3.4, 42.4], [-0.68, 4.59, 42.11], [-3.45, 3.7, 39.91], [-4.43, 6.05, 39.62], [-1.76, 2.98, 36.96], [-2.74, 5.34, 36.67], [-5.52, 4.45, 34.47], [-3.3, 5.64, 34.18], [-2.49, 3.37, 32.0], [-0.63, 4.7, 31.17], [-3.53, 3.72, 28.33], [-4.45, 6.24, 28.68], [-8.43, 1.71, 53.33], [-6.2, 2.9, 53.09], [-8.96, 2.0, 50.87], [-0.1, 4.36, 50.62], [-7.31, 1.21, 47.84], [-8.29, 3.57, 47.56], [-1.2, 2.68, 45.35], [1.01, 3.87, 45.07], [-8.44, 1.63, 42.4], [-6.22, 2.82, 42.11], [-8.99, 1.93, 39.91], [-0.12, 4.28, 39.62], [-7.31, 1.21, 36.96], [-8.29, 3.57, 36.67], [-1.2, 2.68, 34.47], [1.01, 3.87, 34.18], [-8.25, 1.4, 31.49], [-5.99, 2.59, 31.29], [-8.69, 1.54, 28.94], [0.44, 3.88, 28.4]], "relaxed_positions_A": [[-3.4, 1.93, 7.15], [-5.37, 4.03, 7.86], [1.49, 7.06, 9.25], [-2.61, 5.78, 8.44], [-4.32, 2.66, 8.3], [-5.11, 6.81, 8.99], [-5.93, 5.26, 8.89], [-0.54, 1.62, 9.3], [-3.53, 3.35, 9.78], [-5.96, 4.8, 10.6], [-3.12, 6.72, 11.2], [-3.77, 2.75, 11.38], [-2.92, 1.22, 11.68], [-2.12, 5.28, 11.84], [-5.35, 2.46, 12.06], [-1.31, 1.0, 12.26], [-3.2, 4.05, 12.41], [-6.1, 5.78, 13.2], [-1.17, 0.46, 13.91], [-3.2, 2.19, 14.69], [-6.29, 5.3, 14.87], [-5.49, 3.77, 15.16], [-2.2, 0.87, 15.25], [-3.02, 5.05, 15.35], [-3.83, 3.52, 15.64], [-5.66, 6.62, 15.81], [-1.17, 1.27, 16.6], [-3.63, 3.04, 17.31], [-5.66, 4.77, 18.1], [-1.36, 0.79, 18.27], [-3.02, 6.34, 18.56], [-4.66, 3.44, 18.66], [-3.02, 0.54, 18.76], [-6.29, 6.09, 19.04], [-0.74, 2.12, 19.22], [-3.63, 3.85, 20.01], [-6.1, 5.61, 20.72], [-0.71, 0.27, 21.54], [-3.81, 3.35, 21.68], [-3.0, 1.84, 21.99], [-2.22, 6.02, 22.04], [-5.47, 3.1, 22.16], [-1.34, 1.59, 22.48], [-3.18, 4.68, 22.62], [-6.05, 6.37, 23.41], [-1.12, 1.13, 24.16], [-3.2, 2.75, 25.07], [-6.26, 5.92, 25.09], [-5.41, 4.43, 25.46], [-2.14, 1.43, 25.54], [-2.92, 5.62, 25.62], [-3.77, 4.13, 25.97], [-3.09, 0.03, 26.0], [-1.2, 1.74, 26.98], [-8.33, 1.93, 7.15], [-0.45, 4.03, 7.86], [-3.44, 7.06, 9.25], [-7.54, 5.78, 8.44], [0.6, 2.66, 8.3], [-0.18, 6.81, 8.99], [-1.0, 5.26, 8.89], [-5.46, 1.62, 9.3], [-8.45, 3.35, 9.78], [-1.03, 4.8, 10.6], [1.8, 6.72, 11.2], [-8.7, 2.75, 11.38], [-7.85, 1.22, 11.68], [-7.05, 5.28, 11.84], [-0.42, 2.46, 12.06], [-6.24, 1.0, 12.26], [-8.13, 4.05, 12.41], [-1.17, 5.78, 13.2], [-6.1, 0.46, 13.91], [-8.13, 2.19, 14.69], [-1.36, 5.3, 14.87], [-0.56, 3.77, 15.16], [-7.13, 0.87, 15.25], [-7.95, 5.05, 15.35], [1.1, 3.52, 15.64], [-0.74, 6.62, 15.81], [-6.1, 1.27, 16.6], [-8.56, 3.04, 17.31], [-0.74, 4.77, 18.1], [-6.29, 0.79, 18.27], [1.91, 6.34, 18.56], [0.26, 3.44, 18.66], [-7.95, 0.54, 18.76], [-1.36, 6.09, 19.04], [-5.66, 2.12, 19.22], [1.3, 3.85, 20.01], [-1.17, 5.61, 20.72], [-5.69, 0.26, 21.48], [1.11, 3.36, 21.68], [-7.94, 1.84, 21.97], [-7.11, 6.01, 22.08], [-0.55, 3.11, 22.13], [-6.28, 1.58, 22.47], [-8.12, 4.69, 22.61], [-1.2, 6.48, 23.37], [-6.06, 1.06, 24.12], [-8.05, 2.81, 24.9], [-1.3, 5.85, 25.0], [-0.48, 4.33, 25.11], [-7.04, 1.52, 25.5], [1.95, 5.64, 25.56], [1.09, 4.08, 25.94], [-8.05, 0.17, 26.02], [-5.97, 1.97, 26.79], [-1.67, 7.05, 53.3], [-1.9, 1.15, 53.06], [-4.66, 0.26, 50.83], [-5.65, 2.62, 50.59], [-0.54, 6.55, 47.81], [-3.99, 1.83, 47.52], [-6.76, 0.94, 45.32], [-4.54, 2.13, 45.03], [-1.67, 6.97, 42.37], [-1.92, 1.07, 42.08], [-4.69, 0.19, 39.88], [-5.68, 2.54, 39.59], [-0.54, 6.55, 36.92], [-3.99, 1.83, 36.64], [-6.76, 0.94, 34.43], [-4.54, 2.13, 34.15], [-1.54, 7.14, 31.41], [-1.85, 1.31, 30.94], [-4.57, 0.17, 28.91], [-5.74, 2.43, 28.53], [-7.21, 5.28, 53.3], [-4.98, 6.46, 53.06], [-7.74, 5.57, 50.83], [-1.34, 0.85, 50.59], [-6.09, 4.78, 47.81], [-9.53, 0.06, 47.52], [0.02, 6.25, 45.32], [-0.23, 0.36, 45.03], [-7.22, 5.2, 42.37], [-5.0, 6.38, 42.08], [-7.77, 5.5, 39.88], [-1.36, 0.77, 39.59], [-6.09, 4.78, 36.92], [-9.53, 0.06, 36.64], [0.02, 6.25, 34.43], [-0.23, 0.36, 34.15], [-7.06, 4.94, 31.23], [-4.8, 6.17, 31.18], [-7.14, 4.75, 28.7], [-1.09, 0.5, 28.34], [-2.9, 3.51, 53.3], [-0.67, 4.69, 53.06], [-3.43, 3.8, 50.83], [-4.42, 6.16, 50.59], [-1.77, 3.01, 47.81], [-2.75, 5.37, 47.52], [-5.53, 4.48, 45.32], [-3.31, 5.67, 45.03], [-2.91, 3.43, 42.37], [-0.69, 4.61, 42.08], [-3.46, 3.73, 39.88], [-4.44, 6.08, 39.59], [-1.77, 3.01, 36.92], [-2.75, 5.37, 36.64], [-5.53, 4.48, 34.43], [-3.31, 5.67, 34.15], [-2.48, 3.49, 32.03], [-0.62, 4.78, 31.17], [-3.55, 3.74, 28.32], [-4.41, 6.25, 28.67], [-8.44, 1.74, 53.3], [-6.21, 2.92, 53.06], [-8.97, 2.03, 50.83], [-0.11, 4.39, 50.59], [-7.32, 1.24, 47.81], [-8.3, 3.6, 47.52], [-1.22, 2.71, 45.32], [1.0, 3.9, 45.03], [-8.45, 1.66, 42.37], [-6.23, 2.84, 42.08], [-9.01, 1.96, 39.88], [-0.13, 4.31, 39.59], [-7.32, 1.24, 36.92], [-8.3, 3.6, 36.64], [-1.22, 2.71, 34.43], [1.0, 3.9, 34.15], [-8.24, 1.48, 31.45], [-6.0, 2.67, 31.28], [-8.65, 1.61, 28.89], [0.4, 3.94, 28.36]], "largest_force_eV_per_A": 0.032}, "notes_on_the_results": {"warnings": ["The slab of GeO₂ carries a field, by which its levels are put 0.55 eV higher at the interface than in its middle. The values are less sure for that.", "Alone, the slab of GeO₂ has states deep in its gap, as a face that isn't fully reconstructed does. Its bare levels, the dipole and the work may therefore be far from a real surface's, and so may the line-up where the crystals hardly bond.", "Alone, the slab of GeO₂ has rearranged, moving an atom of O by 2.0 Å. Its bare levels are that slab's, and the work is measured against it.", "The calculated cell of GeSe differs in shape from its measured one by over 5%, so the fit and the strains may not be the real crystal's.", "The comparison with measurements had each search's own bare slabs and joined cell, so it doesn't test a work that is found this way."]}, "run_times": ["structure search with the learned potential PET-MAD and D3 (188 atoms): 643 s on 16 vCPUs (AMD EPYC).", "r²SCAN+rVV10 potentials and edges of a bulk crystal in our DFT code, 2 runs (8 to 9 atoms): 4 to 7 s each on 16 vCPUs (AMD EPYC).", "HSE06 band edges of a bulk crystal in our DFT code, 2 runs (8 to 9 atoms): 9 to 10 s each on 16 vCPUs (AMD EPYC).", "r²SCAN+rVV10 relaxation of a slab in our DFT code, 3 runs (80 to 188 atoms): 100 to 789 s each on 16 vCPUs (AMD EPYC, Intel Xeon).", "r²SCAN+rVV10 single point of a slab in our DFT code, 3 runs (80 to 188 atoms): 64 to 412 s each on 16 vCPUs (AMD EPYC, Intel Xeon).", "r²SCAN+rVV10 single point of the table's slab in our DFT code (108 atoms): 113 s on 16 vCPUs (Intel Xeon).", "r²SCAN+rVV10 single point of a slab in our DFT code, 2 runs (188 atoms): 706 to 795 s each on 16 vCPUs (Intel Xeon).", "r²SCAN+rVV10 single point of a slab in our DFT code, 2 runs (80 to 108 atoms): 86 to 105 s each on 8 vCPUs (AMD EPYC, Intel Xeon).", "potentials and band edges of a bulk crystal in our DFT code, in r²SCAN+rVV10, 2 runs (8 to 9 atoms): 4 to 29 s each on 16 vCPUs (AMD EPYC, Intel Xeon).", "search of a film's placings with the learned potential PET-MAD and D3 (188 atoms): 108 s on 16 vCPUs (Intel Xeon).", "r²SCAN+rVV10 relaxation of a slab in our DFT code (188 atoms): 175 s on 32 vCPUs (AMD EPYC).", "HSE06 band edges of GeO₂, at listed points and over the zone, in our DFT code (9 atoms): 12 s on 16 vCPUs (Intel Xeon).", "HSE06 band edges of GeSe, at listed points and over the zone, in our DFT code (8 atoms): 22 s on 16 vCPUs (Intel Xeon)."]}